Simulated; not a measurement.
{"formula": "NdPS", "space_group": "Pnma", "property": "point defect", "of": {"defect": "N on S's site", "site": ["S", "4c", 0.0124, 0.25, 0.3175]}, "method": {"name": "r²SCAN supercell at one k-point, searched from several starting structures in PBEsol, corrected for its size, and set against HSE06's band edges", "program": "VASP 6.6.1, with our DFT code for the band edges and the permittivity, and pydefect 0.10.1 for the correction", "known_error": "Twenty-four acceptors' levels were 0.26 eV from measured ones on average, and mostly too deep; formation energies were 0.5 eV off for Schottky and Frenkel pairs, nearly all in halides, and a like calculation of neutral oxygen vacancies was 0.8 eV off."}, "notes": ["Charges from +1 to −1 were calculated, in a supercell of 96 atoms whose images lie 11.2 Å apart. There, at one mean-value k-point, away from Γ, VASP relaxed eleven defect structures with PBEsol, and then, with r²SCAN, the best at each charge that the defect held. A relaxation stops, often at its first step in the second functional, once it is predicted to gain under 4 meV more in the first or 8 meV in the second, and that gain is counted. One that runs out of steps may have up to 50 meV left. The size correction (after Kumagai and Oba) uses a static permittivity of 15.6 to 17.6 by axis. Of two sites it is on the one that is lowest at a charge of −1, by 0.09 eV in PBEsol. Its other charges were started only there, and on another site its levels may differ.", "N₂ is taken as no richer than at 1000 K and 1 bar, and all else is at 0 K.", "Only the nearest neighbours are listed, so longer bonds may be left out.", "The remaining notes are on the crystal's structure and ground state.", "Nd is calculated as trivalent, with its 4f electrons held in the core, so their moment and levels are left out. Its PAW file is pslibrary's, regenerated with an added f projector that was set by agreement with VASP."], "caution": "Some of these results are doubtful; see the notes after them.", "structure": {"cell": {"a": 5.586, "b": 5.517, "c": 17.196}, "sites": [["Nd", "4c", 0.0164, 0.25, 0.148], ["Nd", "4c", 0.483, 0.25, 0.8626], ["P", "8d", 0.1949, 0.5451, 0.9972], ["S", "4c", 0.0124, 0.25, 0.3175], ["S", "4c", 0.4844, 0.25, 0.6894]], "relaxed_in": "r²SCAN", "starting_structure": "a calculated one from the Materials Project"}, "values": {"host_band_gap_eV": 0.76, "stable_charges": [0, -1], "further_charges_may_be_stable": true, "transition_levels": [{"charges": "0/-1", "above_valence_band_eV": null, "below_conduction_band_eV": null}], "formation_energy_with_fermi_level_at_valence_band_top_eV": {"+1": 3.39, "0": null, "-1": 2.9}, "formation_energy_with_fermi_level_in_mid_gap_eV": 2.52, "growth_for_these_energies": {"favours_the_defect": "most", "chemical_potentials_from_elements_at_0_K_eV": {"N": -1.03, "S": -1.81}, "in_equilibrium_with": ["solid Nd₆P₅S from Alexandria", "solid Nd₂P₃N₇ (structure by analogy)"]}}, "ground_state": {"method": "r²SCAN", "program": "our DFT code", "energy_above_hull_meV_per_atom": 0, "magnetic_order_without_4f_moments": "none"}, "notes_on_the_results": {"notes": ["Aligned by the mean electrostatic potential, HSE06's valence-band top lies 0.26 eV below r²SCAN's, and its conduction-band bottom level with r²SCAN's, whose gap is 0.50 eV with the supercell's settings. The 4f electrons of Nd are held in the core, so any band edge, level or trapping that they would bring is left out. Unless it is said below, a deep level stays put while those edges move, so its depth changes by that edge's shift.", "The level (0/−1) isn't settled: at a charge of 0, the search for a trapped hole found only one that has at most a quarter of its orbital on any one atom, and whose depth this method can't give. It isn't known whether the defect can turn positive.", "At a charge of −1, it has 5 Nd at 2.33 to 2.85 Å, where S had 5 Nd at 2.83 to 2.91 Å.", "At a charge of +1 it or the atoms near it can rearrange, but the best such structure that was found misses being stable by 0.57 eV where it comes nearest: it has 1 S at 1.78 Å and 3 Nd at 2.38 to 3.07 Å, where S had 5 Nd at 2.83 to 2.91 Å (of which 2 Nd are now 3.14 to 4.16 Å away), and lies 1.2 Å off the site.", "These further numbers aren't settled. At a charge of 0 the search for a trapped hole found one that is bound by 0.36 eV, but only 14% of it lies on its leading atom. The distortion that traps the hole costs 0.21 eV, so that its light would peak at 0.19 eV.", "These numbers aren't settled, and are only for information. With the Fermi level at the valence-band top, the formation energy came out at 2.81 eV or less at a charge of 0. A bound isn't a run's energy, but that of the next charge with a weakly bound carrier added.", "The remaining notes are on the crystal's structure and ground state.", "Learned potentials relaxed some other structures of this formula and put them higher, and DFT didn't calculate them, so one may still be lower.", "In r²SCAN, a gap as narrow as this crystal's is often half the real one, or less."]}, "run_times": {"this_property": ["Our DFT code, r²SCAN single point (24 atoms, 18 k-points): 12 s on 4 vCPUs (AMD EPYC).", "Our DFT code, HSE06 single point with band energies (24 atoms, 36 k-points, bands at 5 k-points): 7.1 min on 32 vCPUs (AMD EPYC).", "Our DFT code, r²SCAN single point with band energies (24 atoms, 36 k-points, bands at 4 k-points): 25 s on 4 vCPUs (AMD EPYC).", "Our DFT code, r²SCAN DFPT Γ-point phonons, permittivity and Born charges with their ground state (24 atoms, 50 k-points, 6×6×6 k-mesh for the field's response in a reduced basis): 22 min on 16 vCPUs (AMD EPYC).", "pydefect, finite-size charge corrections, 35 runs: 2 to 5 s each on 4 vCPUs (AMD EPYC), summing to 1.7 min.", "Its runs, timed or not, include those on the perfect crystal, and any on an element, but not those behind its hull of competing phases."]}}